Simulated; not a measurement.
{"formula": "Sr2Co2O5", "space_group": "Cm", "property": "lattice thermal conductivity", "of": {"temperature_K": 300}, "method": {"name": "harmonic phonons by finite displacements in r²SCAN+U", "program": "Our DFT code for the forces and phonopy 4.13 for the interpolation, with our own scripts for the force constants and sums", "known_error": "In our tests of r²SCAN, 11 of 136 crystals with a measured structure had an imaginary mode, and in 7 crystals whose lowest mode was at 20i to 73i cm⁻¹, VASP's lay within 9 cm⁻¹ of it."}, "notes": ["Its magnetic state has less symmetry than its space group, as has any distortion that comes with it, which can split modes, and where it makes two kinds of one named point, the softer is listed.", "Wavevectors q are in the reciprocal axes of the conventional cell.", "The remaining notes are on the crystal's structure and ground state.", "In our tests on oxides, the gap in r²SCAN with a U missed measured ones by 0.5 eV on average, and was about as often too wide as too narrow.", "r²SCAN+U can choose the wrong magnetic order, or give one to a crystal that really has none."], "caution": "Some of these results are doubtful; see the notes after them.", "values": {"conductivity_W_per_m_K": null}, "structure": {"cell": {"a": 8.006, "b": 7.677, "c": 5.596, "beta": 133.46}, "sites": [["Sr", "4b", 0, 0.2483, 0], ["Co", "2a", 0.0394, 0, 0.5343], ["Co", "2a", 0.4659, 0, 0.4494], ["O", "2a", 0.2402, 0, 0.9932], ["O", "2a", 0.3071, 0, 0.5817], ["O", "2a", 0.7589, 0, 0.6625], ["O", "4b", 0.4299, 0.2834, 0.3896]], "relaxed_in": "r²SCAN+U (U = 2.3 eV on Co)", "starting_structure": "a calculated one from the Materials Project"}, "ground_state": {"method": "r²SCAN+U", "program": "our DFT code", "energy_above_hull_meV_per_atom": 57, "magnetic_order": "ferrimagnetic"}, "notes_on_the_results": {"notes": ["No conductivity was calculated, since the Boltzmann equation needs every phonon to be real.", "There are imaginary modes at 7 of the 8 wavevectors that were calculated. The lowest calculated mode is 59i cm⁻¹ at q = (0, 0, 1/2). It has 73% of its kinetic energy on Sr and 27% on O. So the crystal would distort at 0 K, unless zero-point motion prevents it. Heat can make such a structure stable, which harmonic phonons can't show.", "The remaining notes are on the crystal's structure and ground state.", "The crystal's relaxation began in space group P1 with 9 atoms in the primitive cell, and ended within 0.03 Å of the higher symmetry of space group Cm.", "Another structure of this formula, one from the Materials Project in space group Pnma, lies 55 meV per atom below the crystal.", "Its opposed Co moments are equal, as in an antiferromagnet, and it counts as ferrimagnetic only because no symmetry relates their sites."]}, "run_times": {"this_property": ["Our DFT code, r²SCAN+U single point, 244 runs (spin-polarised): from 14 s (9 atoms, 6×6×6 k-mesh) to 93 s (18 atoms, 108 k-points) on 16 vCPUs (Intel Xeon), summing to 3.0 h.", "Our DFT code, PBEsol+U single point, 4 runs (9 atoms, spin-polarised): from 9 s to 12 s (both of those: 48 k-points, light settings) on 4 vCPUs (Intel Xeon), summing to 41 s.", "Our DFT code, PBEsol+U search for the lowest filling of the orbitals, 2 runs (9 atoms, 3×3×3 k-mesh, spin-polarised, light settings): 11 to 13 s each on 4 vCPUs (Intel Xeon).", "Our DFT code, PBEsol+U relaxation, 2 runs (9 atoms, spin-polarised): 28 s (7×7×7 k-mesh, 2 steps) and 30 s (4×4×4 k-mesh, 15 steps) on 16 vCPUs (Intel Xeon).", "Our DFT code, PBEsol+U single point with band energies, 2 runs (9 atoms, 7×7×7 k-mesh, spin-polarised): 19 s (bands at 39 k-points) and 41 s (bands at 264 k-points) on 16 vCPUs (Intel Xeon).", "Our DFT code, PBEsol+U DFPT permittivity and Born charges with their ground state (9 atoms, 5×5×5 k-mesh, further k-points of its own for the field's response, spin-polarised): 64 s on 16 vCPUs (Intel Xeon).", "phonopy, phonon spectrum and thermal properties from given force constants (9 atoms): 5 s on 4 vCPUs (AMD EPYC).", "phonopy, phonon density of states from given force constants (9 atoms): 3 s on 4 vCPUs (AMD EPYC).", "Together these used 48 vCPU-hours."]}}